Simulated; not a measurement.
{"formula": "C6H2CdN2O4", "space_group": "P2_1/c", "property": "refractive index and optical absorption", "method": {"name": "r²SCAN+rVV10 by independent particles, moved to HSE06's gap, without excitons, local fields, phonons or spin–orbit coupling", "program": "dft", "known_error": "In our tests on 54 crystals with direct gaps over 1.2 eV, it missed the refractive index measured below the gap by 3% on average, while Abbe numbers were about a quarter too high, and absorption near the edge was often only half the measured."}, "notes": ["Local fields would lower the index and the absorption most for light polarised perpendicular to its layers. In our tests on four layered semiconductors, that index less the one within the layers was 0.2 to 0.6 too high, so a large birefringence may be half the real one, and a small one many times too small or of the wrong sign.", "Coordinates of k are in the reciprocal axes of the conventional cell.", "The remaining notes are on the crystal's structure and ground state.", "Another structure of this formula may hold other molecules, as an isomer does, and then isn't a form of the same compound.", "The gap in r²SCAN+rVV10 is typically 20 to 30% too narrow, by our tests."], "structure": {"cell": {"a": 10.48, "b": 7.744, "c": 8.597, "beta": 113.17}, "sites": [["Cd", "4e", 0.1423, 0.1386, 0.4664], ["C", "4e", 0.0857, 0.7405, 0.4016], ["C", "4e", 0.221, 0.7342, 0.8813], ["C", "4e", 0.2592, 0.0559, 0.8642], ["C", "4e", 0.2956, 0.63, 0.3507], ["C", "4e", 0.3692, 0.5414, 0.8377], ["C", "4e", 0.4402, 0.6777, 0.8028], ["O", "4e", 0.0052, 0.6262, 0.317], ["O", "4e", 0.0637, 0.6539, 1.0012], ["O", "4e", 0.2338, 0.097, 0.9903], ["O", "4e", 0.2609, 0.1592, 0.7523], ["N", "4e", 0.262, 0.5708, 0.8802], ["N", "4e", 0.4051, 0.6585, 0.3116], ["H", "4e", 0.3965, 0.0918, 0.329], ["H", "4e", 0.4723, 0.1521, 0.7316]], "relaxed_in": "r²SCAN+rVV10", "starting_structure": "a measured one from the Crystallography Open Database"}, "values": {"refractive_index_at_long_wavelengths": 1.82, "electronic_permittivity": 3.32, "refractive_index_at_589_nm": 1.87, "refractive_index_at_589_nm_by_polarisation": {"at 45° from c": 1.65, "along b": 1.96, "at 22° from a": 1.98}, "birefringence_at_long_wavelengths": 0.289, "birefringence_at_589_nm": 0.322, "abbe_number": 24, "onset_of_direct_absorption_at_1_per_μm_eV": 4.25, "onset_above_band_gap_eV": 0.08, "onset_of_direct_absorption_at_10_per_μm_eV": 4.34, "direct_absorption_at_589_nm_per_μm": 0, "efficiency_of_an_ideal_solar_cell_0.5_μm_thick_by_direct_absorption_percent": 0.0}, "ground_state": {"method": "r²SCAN+rVV10", "program": "dft", "energy_above_hull_meV_per_atom": 225, "magnetic_order": "none"}, "notes_on_the_results": {"notes": ["Every transition is moved up by 1.15 eV, which makes the least direct gap 4.25 eV, as in HSE06. The band gap in HSE06 is 4.17 eV, and without phonons nothing is absorbed between the two.", "The transition across r²SCAN+rVV10's least direct gap, at a point near k = (0, 0.25, 0), is weak: its Kane energy 2|p|²/m is 0.03 eV, as a mean over polarisations. The first transition at that point whose mean Kane energy is 1 eV or more lies 2.61 eV higher. But absorption is strong just above that gap, so the transition across the least direct gap doesn't describe the edge.", "The polarisations' onsets lie close together: their spread, from where one reaches 1 per μm to where all do, is 0.07 eV.", "Up to 11 eV, the mean ε₂, smoothed by 0.1 eV, has 5 peaks, of which the lowest in energy and the most prominent are 2.4 at 4.7 eV, 2.4 at 5.6 eV, 3.2 at 7.3 eV and 3.6 at 8.0 eV.", "The onsets share the error of HSE06's gap. In our tests on crystals other than halides to which it gave 4 to 6 eV, HSE06 missed 14 measured band gaps by 0.4 eV on average, nearly always too narrow, and 28 edges of absorption by as much, either way.", "The remaining notes are on the crystal's structure and ground state.", "Its volume ends 5% smaller than in the measured structure from which it began. The calculation leaves out thermal and zero-point expansion.", "Another structure of this formula, a measured one (COD 2016929) in space group P2_1/c too but with its atoms arranged differently, lies 23 meV per atom below the crystal."]}, "run_times": {"this_property": ["HSE06 single point with band energies (60 atoms, 12 k-points, bands at 9 k-points): 88 s on 16 vCPUs (AMD EPYC).", "r²SCAN+rVV10 single point with independent-particle optics (60 atoms, 30 k-points, 311 bands, k·p interpolation between the k-points): 46 s on 16 vCPUs (AMD EPYC).", "r²SCAN+rVV10 single point with independent-particle optics (60 atoms, 30 k-points, 1 k-point for the optics, 86 empty bands): 56 s on 16 vCPUs (Intel Xeon).", "Together these used 51 vCPU-minutes."]}}